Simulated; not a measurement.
{"formula": "Mg3WO6", "space_group": "R-3", "property": "point defect", "of": {"defect": "O vacancy", "site": ["O", "18f", 0.0248, 0.1979, 0.3974]}, "method": {"name": "r²SCAN supercell at one k-point, searched from several starting structures in PBEsol, corrected for its size, and set against HSE06's band edges", "program": "VASP 6.6.1, with our DFT code for the band edges and the permittivity, and pydefect 0.10.1 for the correction", "known_error": "Seven anion vacancies' levels were 0.6 eV from measured ones on average; formation energies were 0.5 eV off for Schottky and Frenkel pairs, nearly all in halides, and a like calculation of neutral oxygen vacancies was 0.8 eV off."}, "notes": ["In such a compound of W, HSE06's gap may be too wide as well as too narrow, and the levels' depths err with it. The edges' error also passes into the formation energies of charged states, and of those with a shallow or localised carrier.", "The remaining notes are on the crystal's structure and ground state.", "In a wide-gap oxide of Ti, V, Nb, Ta, Mo or W, the gap in r²SCAN is typically 0 to 15% below the measured edge of absorption, by our tests.", "With spin–orbit coupling a gap in r²SCAN is usually too narrow, so it needn't be nearer the real one than the gap without."], "caution": "Some of these results are doubtful; see the notes after them.", "values": {"host_band_gap_eV": 4.81, "stable_charges": [2, 1, 0], "further_charges_may_be_stable": true, "transition_levels": [{"charges": "+2/+1", "above_valence_band_eV": 3.79, "below_conduction_band_eV": 1.02}, {"charges": "+1/0", "above_valence_band_eV": 4.16, "below_conduction_band_eV": 0.65}], "formation_energy_with_fermi_level_at_valence_band_top_eV": {"+2": -5.23, "+1": -1.44, "0": 2.71}, "formation_energy_with_fermi_level_in_mid_gap_eV": -0.42, "growth_for_these_energies": {"favours_the_defect": "most", "chemical_potentials_from_elements_at_0_K_eV": {"O": -3.33}, "in_equilibrium_with": ["the phases into which the crystal would decompose, in its place", "elemental W", "solid MgO from the Materials Project", "solid MgWO₄ from the Materials Project"]}, "opposite_growth": {"chemical_potentials_from_elements_at_0_K_eV": {"O": -1.1}, "in_equilibrium_with": ["the phases into which the crystal would decompose, in its place", "O₂ gas at 1000 K and 1 bar"], "adds_to_formation_energy_eV": 2.23}, "unpaired_electrons": {"+2": 0, "+1": 1, "0": 0}, "capture_of_a_carrier": {"charge_before": 1, "captures": "hole", "zero_phonon_line_eV": 3.79, "relaxation_energy_eV": 1.55, "mean_phonon_energy_meV": 57, "huang_rhys_factor": 27.1, "classical_barrier_to_nonradiative_capture_eV": 0.81, "emission_peak_if_radiative_eV": 2.24, "emission_width_at_300_K_eV": 0.78}}, "structure": {"cell": {"a": 8.619, "c": 10.155}, "sites": [["Mg", "18f", 0.0423, 0.2698, 0.2075], ["W", "3a", 0, 0, 0], ["W", "3b", 0, 0, 0.5], ["O", "18f", 0.0211, 0.1862, 0.8859], ["O", "18f", 0.0248, 0.1979, 0.3974]], "relaxed_in": "r²SCAN", "starting_structure": "a calculated one from the Alexandria database"}, "ground_state": {"method": "r²SCAN", "program": "our DFT code", "energy_above_hull_meV_per_atom": 33, "magnetic_order": "none"}, "notes_on_the_results": {"notes": ["Charges from +2 to 0 were calculated, in a supercell of 80 atoms whose images lie 10.2 Å apart. There, at one mean-value k-point, away from Γ, VASP relaxed seven defect structures with PBEsol, and then, with r²SCAN, the best at each charge that the defect held. A relaxation stops, often at its first step in the second functional, once it is predicted to gain under 4 meV more in the first or 8 meV in the second, and that gain is counted. One that runs out of steps may have up to 50 meV left. The size correction (after Kumagai and Oba) uses a static permittivity of 15 to 22 by axis. Of two sites it is on the one that is lowest at a charge of +2, by 0.42 eV in PBEsol. Its other charges were started only there, and on another site its levels may differ.", "Aligned by the mean electrostatic potential, HSE06's valence-band top lies 0.76 eV below r²SCAN's, and its conduction-band bottom 0.40 eV above r²SCAN's, whose gap is 3.65 eV with the supercell's settings. These values leave out spin–orbit coupling, which narrows the ground state's gap by 0.10 eV. Unless it is said below, a deep level stays put while those edges move, so its depth changes by that edge's shift.", "At a charge of +2, its nearest W (at first 1.92 Å away) moves about 0.2 Å outwards, and its 3 nearest Mg (at first 2.01 to 2.22 Å away) move about 0.25 Å outwards. At a charge of +1, with one unpaired electron and 67% of the atoms' spin on one W, its nearest W (at first 1.92 Å away) moves about 0.2 Å outwards, and its 3 nearest Mg (at first 2.01 to 2.22 Å away) move about 0.2 Å outwards. At a charge of 0, its nearest W (at first 1.92 Å away) moves about 0.1 Å outwards, and its 3 nearest Mg (at first 2.01 to 2.22 Å away) move about 0.15 Å outwards.", "These energies put the crystal 33 meV per atom above its competing phases of other formulas, so it is taken as level with them, which narrows the chemical potentials' range or fixes them.", "At a charge of +1 the defect can capture a hole from the valence-band top, which frees 3.79 eV. The atoms then move, by 4.7 amu^½ Å in mass-weighted distance, and give 1.55 eV to phonons, so the emission peaks at 2.24 eV. Of that relaxation, 0.36 eV is the correction for the cell's size, mostly for the ions' polarisation beyond it. The motion and its forces are only those within the cell. By the forces that set off that motion, the phonons' mean energy is 57 meV, and so the Huang–Rhys factor is 27. That makes the band 0.70 eV wide at half its height in the cold, and 0.78 eV at 300 K. The two states' parabolas cross 0.81 eV up, which is the classical barrier to capture without light. Any error in HSE06's gap passes into these energies. Stiff modes rule the phonons' mean energy, so the Huang–Rhys factor is a lower bound. The hole is taken from its band's edge, though by this method it first traps itself in this crystal, by 1.02 eV, which would lower the zero-phonon line by as much. In our tests in GaN, this method's emission peaks were 0.15 to 0.9 eV too low.", "No run was made at a negative charge, since the search stops where PBEsol shows no level of the defect's own for more electrons, so such a state isn't ruled out.", "O₂ is taken as no richer than at 1000 K and 1 bar, and all else is at 0 K. With the Fermi level less than 2.62 eV above the valence-band top its energy is below zero, so it would form until it had pushed the Fermi level back."]}, "run_times": {"this_property": ["Our DFT code, r²SCAN single point (20 atoms, 54 k-points): 12 s on 4 vCPUs (AMD EPYC).", "Our DFT code, HSE06 single point with band energies (20 atoms, 3×3×3 k-mesh, bands at 5 k-points): 60 s on 16 vCPUs (AMD EPYC).", "Our DFT code, r²SCAN single point with band energies (20 atoms, 108 k-points, bands at 4 k-points): 12 s on 4 vCPUs (AMD EPYC).", "Our DFT code, r²SCAN DFPT Γ-point phonons, permittivity and Born charges with their ground state (20 atoms, 54 k-points, further k-points of its own for the field's response): 34 s on 16 vCPUs (AMD EPYC).", "pydefect, finite-size charge corrections, 9 runs: 2 to 3 s each on 4 vCPUs (AMD EPYC), summing to 22 s.", "Its runs, timed or not, include those on the perfect crystal, and any on an element, but not those behind its hull of competing phases."]}}